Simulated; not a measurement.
{"formula": "Sr2RuH6", "space_group": "Fm-3m", "property": "orbital make-up of the electronic states", "method": {"name": "r²SCAN, with Löwdin's projections of the states", "program": "our DFT code", "known_error": "In our tests on 61 crystals, our DFT code and VASP agreed within 0.05 eV on a centre and 1 point on a share nine times in ten, but another choice of orbitals often changes a share by 10 to 60% of itself, and typically moves a centre by 0.1 eV, or by 0.3 for an early metal's d and 0.7 for a metal's p."}, "notes": ["Our DFT code projects the states on free atoms' orbitals, made orthogonal by Löwdin's method, and our own script averages over energy, so counts and shares are approximate.", "A shell's centre is the mean energy of the middle 80% of its filled states, over all its element's atoms, and its marks are the means around their 10% and 90% points. Its count includes its share of the bonds, so a formally empty shell has one too.", "Energies are from the valence-band top, and states are counted down to −12 eV. A shell may have gaps between its marks, so its centre is a mean and needn't be a level. Weight in a distant band can pull a mark far out, and the centre too.", "The shares of the highest filled and the lowest empty state are means over any states that are degenerate with them. Those within 0.3 eV can differ, since a flatter band nearby can outweigh that state.", "The rest of the states lies in shells that aren't named, such as most elements' outer s, or in no orbital, as between the atoms. Most metals' empty p shells aren't projected on, so their neighbours' counts and shares take in part of that weight.", "The empty d shell of Sr is projected on for the shares, and not for the counts.", "The d shell of Sr is wide enough to take in part of the neighbours' states, so its weight in the filled states can be too high.", "The remaining notes are on the crystal's structure and ground state.", "The gap in r²SCAN is typically 20 to 30% too narrow, by our tests."], "structure": {"cell": {"a": 7.591}, "sites": [["Sr", "8c", 0.25, 0.25, 0.25], ["Ru", "4a", 0, 0, 0], ["H", "24e", 0.2261, 0, 0]], "relaxed_in": "r²SCAN", "starting_structure": "a measured one from the Crystallography Open Database"}, "values": {"filled_shells": {"Ru 4d": {"electrons_per_atom": 7.7, "centre_eV": -0.89, "lower_mark_eV": -3.9, "upper_mark_eV": 0.0}, "H 1s": {"electrons_per_atom": 1.4, "centre_eV": -2.8, "lower_mark_eV": -4.7, "upper_mark_eV": -1.6}}, "shares_within_0.3_eV_of_the_valence_band_top_percent": {"Ru 4d": 91, "Sr 4d": 6, "H 1s": 1, "the rest": 2}, "shares_within_0.3_eV_of_the_conduction_band_bottom_percent": {"Sr 4d": 45, "Ru 4d": 40, "H 1s": 10, "the rest": 5}, "shares_of_the_highest_filled_state_percent": {"Ru 4d": 96, "Sr 4d": 2, "the rest": 2}, "shares_of_the_lowest_empty_state_percent": {"Ru 4d": 44, "Sr 4d": 39, "H 1s": 11, "the rest": 6}}, "ground_state": {"method": "r²SCAN", "program": "our DFT code", "energy_above_hull_meV_per_atom": 0, "magnetic_order": "none"}, "run_times": {"this_property": ["Our DFT code, r²SCAN single point with density of states, 2 runs (9 atoms, 6×6×6 k-mesh, 13×13×13 k-mesh for the density of states): 8 s each on 4 vCPUs (AMD EPYC).", "Of these, the runs added for the analysis of the shells (methods run: r²SCAN) used 32 vCPU-seconds.", "Of these, the runs added for the analysis of the band edges (methods run: r²SCAN) used 32 vCPU-seconds.", "A calculation may also rest on runs that weren't added for it."]}}